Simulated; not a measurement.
{"what": "Modifying a surface, as before an etch: added HBr, on bare rutile SnO₂(110)", "coverage": "4 HBr molecules in the cell, which is 3.1 per nm², or 2/3 for each (1×1) cell of the unreconstructed face", "series": "The coverage changes, through 1, 2, 3, 4, 6 and 9 in the cell.", "method": "Plane-wave PAW DFT in our DFT code, with a smooth cutoff centred on 570 eV, a Γ-centred 2×2 mesh, a dipole correction, and Gaussian smearing of 0.02 eV, extrapolated to zero. Slabs and gases were relaxed in r²SCAN+rVV10. RPBE, rev-vdW-DF2 and HSE06 are single points on the r²SCAN+rVV10 structures and lattice, and of those only rev-vdW-DF2 has dispersion. The cell keeps the untreated lattice, so a modified layer can be strained. Energies have no zero-point, thermal or spin–orbit terms, and none is a barrier. Each slab's energy had a search for lower electronic states, spin-polarised ones included (a lighter one in HSE06). Each gas is the lowest of a few shapes, in each functional's own lowest spin, which needn't be the measured ground state.", "starting_surface": "Sn₄₈O₉₆, over 128.8 Å². The slab was cut from the bulk crystal, with 4 trilayers, of which the lowest 2 are held. Its back is bare and relaxed. Binding on this face changes with the number of layers. On the bare slab, split water is bound about 0.1 eV (6%) more weakly than with five or six.", "search": "Basin hopping with short anneals, on the learned potentials PET-MAD-XS and PET-MAD-S (1.6), which have no spin, tried 8,579 structures, with the added atoms on the surface, in its bonds and beneath it. The lowest structures at a lower coverage (repeated at other sites) and with other added elements were also tried here, first on a learned potential. The structure shown was missed by this coverage's own search, and made from the lowest with another element in the added one's place. The surface's own atoms could move, but none was added or lost. A structure didn't count if a molecule had come off (but for a hydride that hydrogen bonds hold), if two like added atoms had bonded, if one lay among the held atoms, or if it stood over 6 Å above the starting top. DFT calculated 17 of them and relaxed 14, with PET-MAD-S choosing the optimiser's steps. The lowest in this cell needn't be the real surface's form, nor one that it can reach.", "known_errors": "This surface's values haven't been checked against measurements. On elemental metals, r²SCAN+rVV10 overbound 14 measured adatoms by a mean 12% of their bonds (0.41 eV), and RPBE erred by 5%. Against nine measured enthalpies of reactions among main-group gases, the bare electronic energies were off by a mean 2% (0.16 eV) in r²SCAN+rVV10, 8% in RPBE, 5% in rev-vdW-DF2 and 2% in HSE06. Against four of tungsten's fluorides, which also lack spin–orbit coupling, r²SCAN+rVV10 overbound by a mean 7% (0.9 eV). Removal energies haven't been checked against measurements, and aren't etch rates. They can jump by several eV between coverages, with how well the hole heals. Of about 1,600 whose remaining atoms another calculation also reached, a fifth were over 10% lower with the rest in its lowest known form. RPBE's removal energies can be far below the others'. In one test each on Si, TiN and HfO₂, relaxing the slabs in RPBE at its own volume raised them by 1, 5 and 19% (up to 0.65 eV), which closed under a fifth of that difference. A second search, twice as hard and from another seed, ended over 0.05 eV a cell above or below the first in 3 of 78 plain overlayers, and in 33 of 76 rebuilt layers. Those 33 differed by a median 3% of the mean reaction energy (0.04 eV), and four by over 10%. On the same structures and one k-point, VASP differed from our DFT code by a mean 0.7% in both 173 reaction energies (0.01 eV) and 100 removal energies (0.03 eV).", "lowest_structure_in_r²SCAN+rVV10": "The added atoms lie on the surface, and break none of its back bonds. Still whole: 0 of the 4 HBr.", "reaction_energies_eV (negative is downhill)": [{"reaction": "HBr(g) → HBr(surface, split or whole)", "mean_from_the_starting_surface": {"r²SCAN+rVV10": -2.47, "RPBE": -1.47, "rev-vdW-DF2": -2.12, "HSE06": -2.12}, "methods_on_its_sign": "they agree", "mean_from_3_to_4_in_the_cell": {"r²SCAN+rVV10": -2.09, "RPBE": -1.02, "rev-vdW-DF2": -1.77, "HSE06": -1.69}}], "taking_off_an_atom": {"about": "The energy to take one atom of the surface into the gas, alone or with ligands from within 5 Å. PET-MAD-S ranked up to 12 unlike atoms that have enough within that reach, mostly with only their own and the nearest others, and DFT relaxed what the easiest of those left behind. That had no further search, so each value is an upper bound on its reaction's energy in this cell. A lone atom was taken from a modified site. Bonds and moves are net changes, since a like atom can drop into the hole. Only these products were tried.", "from_this_surface": [{"leaves_as": "SnBr₄(g)", "its_unpaired_electrons_in_r²SCAN+rVV10": 0, "energy_eV": {"r²SCAN+rVV10": 7.86, "RPBE": 3.51, "rev-vdW-DF2": 6.42, "HSE06": 6.08}, "methods_on_the_sign": "they agree", "bonds_cut": {"Sn–O": 6, "Sn–Br": 4}, "its_ligands": "It had none of its 4 ligands, and took 4 from other atoms.", "atoms_tried": 1, "largest_move_of_the_rest_Å": 1.25}, {"leaves_as": "H₂O(g)", "its_unpaired_electrons_in_r²SCAN+rVV10": 0, "energy_eV": {"r²SCAN+rVV10": 2.39, "RPBE": 1.44, "rev-vdW-DF2": 2.01, "HSE06": 2.06}, "methods_on_the_sign": "they agree", "bonds_cut": {"Sn–O": 2, "O–H": 1}, "net_bonds_gained_by_the_rest": {"Sn–Br": 1}, "its_ligands": "It had 1 of its 2 ligands, and took 1 from other atoms.", "atoms_tried": 4, "largest_move_of_the_rest_Å": 3.12}]}, "the_modified_layer": {"about": "All in r²SCAN+rVV10, as means over each group. For the surface's own atoms, two numbers are the values before and after the modification. Bonds are judged by distance. A back bond joins two of the starting surface's atoms, other than H and terminal groups, and counts as broken once it's 25% longer or another atom has gone into it. ICOHP (more negative for a stronger covalent bond, and not a bond energy) and the bond order ICOBI come from our DFT code's own, still provisional projection, and compare only between bonds of the same elements. Bader's charges are left out where their basins are in doubt. Löwdin's depend on the projection, and show only trends.", "added_atoms": [{"atoms": "4 Br, bonded to 1 Sn", "height_over_those_Å": 2.54, "Bader_charge_e": -0.54, "Löwdin_charge_e": -0.3, "Br–Sn": {"length_Å": 2.559, "ICOHP_eV": -4.59, "ICOBI": 0.69}}, {"atoms": "4 H, bonded to 1 O", "height_over_those_Å": 0.65, "Bader_charge_e": 0.62, "Löwdin_charge_e": 0.4, "H–O": {"length_Å": 0.979, "ICOHP_eV": -8.97, "ICOBI": 0.74}}], "lowest_and_highest_added_atom_over_the_starting_top_Å": [0.63, 1.16], "mean_distance_to_the_nearest_like_added_atom_Å": {"H": 3.51, "Br": 3.69}, "the_surface's_atoms": [{"atoms": "4 O, bonded to 1 H of the added atoms", "rise_Å": -0.02, "Bader_charge_e": [-1.22, -1.26], "change_of_Löwdin_charge_e": 0.1, "back_bonds_an_atom": {"before": 2.0, "kept": 2.0}, "kept_back_bonds": {"to": "Sn", "length_Å": [1.978, 2.105], "ICOHP_eV": [-6.07, -4.18], "ICOBI": [0.688, 0.446]}}, {"atoms": "4 Sn, bonded to 1 Br of the added atoms", "rise_Å": 0.19, "Bader_charge_e": [2.53, 2.47], "change_of_Löwdin_charge_e": -0.18, "back_bonds_an_atom": {"before": 5.0, "kept": 5.0}, "kept_back_bonds": {"to": "O", "length_Å": [2.035, 2.081], "ICOHP_eV": [-5.0, -4.42], "ICOBI": [0.572, 0.473]}}], "broken_back_bonds_in_the_cell": 0}, "levels_eV": {"about": "The edges are the highest filled and lowest empty levels on the mesh, from the vacuum over the top face. The whole slab's are often states of its untreated back, so the upper half's take only levels with a third or more of their weight above about the starting slab's middle, and can jump by 1 eV or more as a level crosses that share. They are a thin slab's, which may be surface states, and aren't the bulk's ionisation energy or electron affinity.", "edges": {"r²SCAN+rVV10": {"before": {"whole_slab": [-7.85, -6.41], "upper_half": [-7.85, -6.41]}, "after": {"whole_slab": [-7.3, -6.21], "upper_half": [-7.3, -5.57]}}, "HSE06": {"before": {"whole_slab": [-8.66, -6.23], "upper_half": [-8.66, -6.23]}, "after": {"whole_slab": [-7.83, -5.99], "upper_half": [-7.83, -5.32]}}}, "rise_of_the_vacuum_level_over_the_held_atoms'_potential": {"r²SCAN+rVV10": -0.11, "RPBE": -0.03, "rev-vdW-DF2": -0.14, "HSE06": -0.14}}, "other_structures": {"others_that_r²SCAN+rVV10_relaxed_to_within_0.01_to_0.2_eV_a_cell": 4, "some_with_other_sites_or_bonds (which needn't be the next lowest)": [{"r²SCAN+rVV10_energy_above_this_one_eV_a_cell": 1.22, "added_atoms": "4 Br bonded to 1 Sn; 4 H bonded to 1 O. Broken bonds of the surface's own: 1."}]}, "structure": {"about": "Relaxed in r²SCAN+rVV10, in Cartesian Å, and without its 102 deepest atoms.", "cell": [[11.709, 0.0, 0.0], [4.018, 10.997, 0.0], [0.0, 0.0, 32.0]], "added": ["Br 8.87 10.04 16.05", "Br 9.47 2.80 16.05", "Br 5.62 8.29 16.05", "Br 12.72 4.54 16.05", "H 2.18 2.44 15.52", "H 10.05 7.94 15.52", "H 8.30 4.89 15.52", "H 4.45 10.39 15.52"], "others": ["O 4.04 11.00 14.87", "O 7.88 5.50 14.87", "O 2.60 1.83 14.87", "O 10.46 7.33 14.87", "O 5.24 3.67 14.85", "O 13.10 9.16 14.85", "Sn 6.49 4.55 13.60", "Sn 14.35 10.04 13.60", "Sn 3.99 2.79 13.60", "Sn 11.86 8.29 13.60", "Sn 12.42 4.58 13.50", "Sn 8.58 10.08 13.50", "Sn 9.76 2.75 13.50", "Sn 5.92 8.25 13.50", "O 5.33 6.26 13.50", "O 9.18 0.76 13.50", "O 5.15 1.07 13.50", "O 13.01 6.57 13.49", "Sn 1.31 0.92 13.49", "Sn 9.17 6.42 13.49", "O 11.83 2.58 13.48", "O 7.98 8.08 13.48", "O 6.51 10.25 13.48", "O 10.36 4.75 13.47", "O 2.79 4.46 13.42", "O 10.66 9.96 13.42", "O 7.69 2.87 13.42", "O 3.84 8.37 13.42", "Sn 3.32 6.42 13.26", "Sn 7.16 0.92 13.26", "O 15.68 10.98 12.27", "O 2.67 1.85 12.27", "O 10.53 7.35 12.27", "O 7.81 5.48 12.27", "O 5.24 3.67 12.19", "O 13.10 9.16 12.19", "O 8.58 10.09 11.42", "O 12.42 4.59 11.42", "O 9.77 2.74 11.42", "O 5.92 8.24 11.42", "O 3.32 6.42 11.29", "O 7.16 0.92 11.29"]}, "run_times": ["r²SCAN+rVV10 relaxation of the starting surface in our DFT code, with other functionals' single points (144 atoms): 1,096 s on 16 vCPUs (AMD EPYC).", "r²SCAN+rVV10 relaxations of a gas in our DFT code, with other functionals' single points, 3 runs (2 to 5 atoms): 137 to 800 s each on 8 vCPUs (AMD EPYC).", "relaxations with the treatment undone, on the learned potential PET-MAD-S (1.6): 28 s on 16 vCPUs (Intel Xeon 6975P-C).", "HSE06 single points in our DFT code, from r²SCAN+rVV10's states (144 atoms): 2,772 s on 32 vCPUs (AMD EPYC 9755).", "basin hopping on the learned potentials PET-MAD-XS and PET-MAD-S (1.6), 2 runs (152 atoms): 3,241 to 3,965 s each on 16 vCPUs (AMD EPYC).", "r²SCAN+rVV10 relaxations of a coverage's candidates in our DFT code, with other functionals' single points, 2 runs (152 atoms): 1,559 to 6,716 s each on 16 vCPUs (Intel Xeon).", "relaxations with a learned potential, and not DFT, 3 runs (152 atoms): 1 to 2 s each on one shared H100.", "r²SCAN+rVV10 relaxations of the surfaces that products leave behind, in our DFT code, with other functionals' single points (149 atoms): 4,301 s on 16 vCPUs (Intel Xeon).", "HSE06 single points in our DFT code, from r²SCAN+rVV10's states (152 atoms): 146 s on one H100."]}